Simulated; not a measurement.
{"formula": "La2GaGe", "space_group": "Amm2", "property": "plasma frequency and Fermi velocity", "method": {"name": "r²SCAN", "program": "The DFT code and BoltzTraP2 26.3.1", "known_error": "In our tests on 28 metals, its plasma frequencies missed the measured ones by 13% in the median and were mostly too high, most of all in the magnets Fe and FeSn, at 1.7 and 2.6 times the measured."}, "notes": ["BoltzTraP2 interpolated the bands from 288 irreducible k-points. The sums over the Fermi surface are at 300 K, without spin–orbit coupling. The plasma frequency is Drude's, unscreened. All electrons are taken to have one mean free path λ, which isn't calculated. Correlations that make electrons heavier are left out.", "These are the figures of the magnetic order that is given, and can change much with that order.", "The remaining notes are on the crystal's structure and ground state.", "r²SCAN can give a metal moments that are too large, or that the real one lacks, and can choose the wrong order."], "caution": "The crystal's structure or ground state is in some doubt; see the notes after the results.", "structure": {"cell": {"a": 4.193, "b": 4.58, "c": 11.493}, "sites": [["La", "2a", 0, 0, 0], ["La", "2b", 0.5, 0, 0.2822], ["Ga", "2a", 0, 0, 0.7107], ["Ge", "2b", 0.5, 0, 0.5706]], "relaxed_in": "r²SCAN", "starting_structure": "a calculated one from the Open Quantum Materials Database"}, "values": {"plasma_frequency_eV": 2.66, "rms_fermi_velocity_1e5_m_per_s": 4.12, "resistivity_times_mean_free_path_1e-16_ohm_m2": 31.4, "lowest_plasma_frequency_eV": 1.78, "highest_plasma_frequency_eV": 3.7, "resistivity_times_mean_free_path_along_best_axis_1e-16_ohm_m2": 16.8, "resistivity_times_mean_free_path_along_worst_axis_1e-16_ohm_m2": 61.9, "spin_polarisation_of_current_percent": 69}, "ground_state": {"method": "r²SCAN", "program": "dft", "energy_above_hull_meV_per_atom": 25, "magnetic_order": "ferromagnetic", "kind_of_order_is_decided_in_this_method": false}, "notes_on_the_results": {"notes": ["The plasma frequency is 3.70 eV along a, 2.10 along c and 1.78 along b, with a root mean square of 2.66.", "The resistivity times λ is 16.8 × 10⁻¹⁶ Ω m² along a, 50.7 along c and 61.9 along b, with a harmonic mean of 31.4.", "The mean plasma frequency is 2.45 eV for the majority spin and 1.05 eV for the minority spin, which add in squares. In these sums the two spins have 0.35 and 0.09 states per eV and atom, with root-mean-square velocities of 4.27 and 3.55 × 10⁵ m/s. With one relaxation time, the current's spin polarisation is 69%, in favour of the majority spin.", "The remaining notes are on the crystal's structure and ground state.", "The magnetic order is undecided, since a rougher run with opposed spins, which are slight within the atomic spheres, ended near or below parallel spins and wasn't followed up."]}, "run_times": {"this_property": ["r²SCAN single point with band energies, 3 runs (4 atoms, 1,760 k-points, spin-polarised): from 25 s (bands at 126 k-points) to 32 s (bands at 320 k-points) on 16 vCPUs (AMD EPYC), summing to 82 s.", "BoltzTraP2, band interpolation and Boltzmann transport, 2 runs (4 atoms, 6 bands): 4 s (126 irreducible k-points) and 5 s (288 irreducible k-points) on 4 vCPUs (AMD EPYC).", "Together these used 22 vCPU-minutes."]}}